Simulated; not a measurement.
{"material": "amorphous SiO₂/largely crystalline HfO₂ with an oxide layer of 50% Be and 50% Nb", "family": "dipole layers between amorphous silica and largely crystalline hafnia", "design": {"dopant": "Nb", "codopant": "Be", "share": 50}, "added_cations_1e14_per_cm2": {"Be": 3.63, "Nb": 3.63}, "method": "Learned potentials made this structure. NEP89 quenched the two films, and PET-MAD relaxed them, and then, with every mass set to 25 u, melted the middle of the stack at 5000 K, held it at 3200 K for 4.5 ps, cooled it to 1400 K in 9 ps and then to 100 K, and relaxed it. r²SCAN at 500 eV (PAW, Γ point, dipole correction) then relaxed it for up to 12 steps, towards 0.12 eV/Å. Atoms tagged 0 stayed where the potentials put them, and those tagged 2 moved as one body. The undoped stacks' and crystalline oxides' values were calculated beforehand in the DFT code, with the same PAW files. A threshold shift is the vacuum step of a blank, which is the same stack with a layer of HfO₂, less this stack's.", "check_against_measurements": "This method missed its check: for six elements, differences between mean shifts were 0.32 V off, where 0.25 was allowed and predicting no change gives 0.44. That supports a large change's direction, and not its size. The other quantities are unchecked. No measured shift was compared for Be. No measured shift was compared for Nb.", "limits": "There is no silicon channel, gate metal or fixed charge, and the layer was put at the interface by hand. The potentials have no explicit long-range electrostatics. PET-MAD's energies favour large dipoles more than r²SCAN's do, so it probably exaggerates differences between layers. The slab's free faces can set its gap. The melt's height is fixed by an assumed volume for each oxide, which the added thickness mostly repeats.", "note": "This is one small glass. Its step scatters from glass to glass by 0.6 to 1.2 V, depending on the layer, so only the mean of many is a prediction. A state's shares are as the DFT code divides it among the atoms, and another division would give other shares.", "zero_of_the_shifts": "The blank only adds HfO₂ to HfO₂, which should shift nothing, yet its vacuum step lies 0.26 ± 0.05 V from that of the stack with no layer, for an unknown cause. So the zero of these shifts is unsure by about that much, and those from the blank were mostly more negative than the measured ones. This layer's mean shift is negative from the blank and positive from the stack with no layer, so the calculation doesn't show which way it moves a threshold.", "threshold_shift_of_all_cells_V": {"mean": -0.103, "standard_error": 0.074, "cells": 126, "mean_from_the_stack_with_no_layer": 0.166}, "r2SCAN": {"vacuum_step_hafnia_less_silica_eV": -0.886, "slab_gap_eV": 3.459, "highest_filled_state_shares": {"O": 0.95, "Si": 0.0, "Hf": 0.05, "Be": 0.0, "Nb": 0.0}, "lowest_empty_state_shares": {"O": 0.3, "Si": 0.0, "Hf": 0.06, "Be": 0.0, "Nb": 0.63}, "threshold_shift_V": -1.059, "largest_force_left_eV_per_angstrom": 0.085, "dopants": {"Be": {"effective_coordination_number": 3.02, "oxygen_bond_angstrom": 1.56, "share_of_its_oxygens_on_Si": 0.36, "share_of_its_oxygens_on_Hf": 0.45}, "Nb": {"effective_coordination_number": 4.57, "oxygen_bond_angstrom": 1.901, "share_of_its_oxygens_on_Si": 0.33, "share_of_its_oxygens_on_Hf": 0.56}}, "Si_O_Si_bridges": 41, "oxygens_on_one_Si": 14, "O_O_bonds": 0}, "structure_from_the_learned_potentials": {"cell_angstrom": [10.5, 10.5, 29.0], "elements": "O O O O O Si Si O Si Si Si Si O O O O O O Si O O O Si O Si Si O Si Si O O O O O O Si O O O O Si O O O O Si Si Si O O O Si Si Si O O O O O O O Si O O O Si O O Si Si O O Hf Hf O Hf Hf O Hf O O O O O Hf O O O O Hf O O Hf Hf Hf Hf Hf O Hf O O Hf Hf O O O O O O O O Hf O O Hf O Hf O O O O O Hf O O Hf O O O O O Hf O O O O Hf O Hf O O O Hf O O O O O O Be Nb Nb Be Nb O O O O O O Be Be O O O Nb", "tags": "1110001010101101001111000100110001011100111010110101001111011100011100002121211222111211111221211111222121112222222222212111111221222111211212221111111111111111111111", "positions_angstrom": [[0.255, 8.699, 12.583], [1.258, 7.511, 10.325], [5.218, 0.171, 15.294], [3.056, 2.138, 5.431], [9.836, 2.84, 7.724], [6.588, 8.017, 8.681], [0.64, 8.81, 11.043], [6.633, 6.939, 7.477], [2.396, 0.261, 9.746], [5.746, 5.693, 6.989], [4.54, 2.275, 11.062], [9.728, 3.36, 6.17], [9.888, 9.364, 10.227], [3.923, 4.369, 18.22], [7.892, 8.933, 8.526], [7.069, 3.699, 14.07], [4.562, 0.267, 6.599], [6.863, 2.815, 7.664], [9.632, 7.836, 13.375], [0.898, 7.2, 17.764], [7.694, 0.413, 10.324], [6.793, 7.221, 10.106], [1.737, 2.535, 6.265], [1.404, 1.349, 7.341], [3.181, 6.99, 6.844], [1.903, 6.346, 9.428], [0.522, 5.616, 8.673], [4.098, 9.515, 7.465], [8.034, 9.079, 15.895], [6.134, 7.422, 12.564], [2.936, 9.624, 8.617], [5.341, 8.984, 8.354], [10.031, 4.957, 6.295], [7.959, 2.46, 11.916], [1.696, 6.51, 6.443], [8.0, 3.885, 12.737], [1.973, 9.833, 11.086], [3.767, 3.484, 11.803], [3.284, 7.019, 8.479], [5.412, 4.876, 8.35], [7.271, 6.728, 11.59], [9.538, 4.166, 13.004], [7.362, 5.122, 11.785], [1.871, 3.975, 7.034], [5.141, 5.284, 13.7], [6.883, 3.196, 6.069], [2.927, 4.889, 11.86], [2.19, 9.629, 15.339], [3.531, 8.483, 6.342], [0.924, 8.62, 15.492], [0.426, 2.668, 5.309], [4.774, 6.715, 13.145], [5.512, 3.273, 8.464], [0.095, 1.511, 8.297], [8.985, 8.671, 14.617], [0.99, 1.143, 9.642], [2.338, 5.096, 10.358], [1.909, 4.74, 13.126], [6.562, 4.777, 5.94], [3.53, 1.265, 10.284], [5.572, 1.449, 11.981], [8.69, 10.043, 9.368], [9.449, 0.382, 8.199], [4.343, 6.039, 6.264], [8.344, 2.953, 5.462], [7.182, 1.06, 11.759], [5.559, 2.894, 9.986], [9.98, 1.913, 17.182], [0.892, 5.282, 7.135], [4.426, 1.811, 6.222], [4.299, 2.592, 7.645], [5.72, 2.302, 5.374], [7.418, 1.76, 23.261], [0.447, 3.005, 19.518], [2.166, 0.617, 23.68], [0.495, 8.205, 19.493], [3.918, 1.767, 23.26], [2.065, 5.642, 15.941], [9.068, 0.245, 18.162], [2.163, 5.87, 23.688], [0.415, 3.02, 21.682], [9.166, 8.31, 23.63], [5.604, 6.81, 19.95], [0.518, 10.071, 18.503], [3.69, 2.766, 19.443], [5.67, 0.616, 23.683], [4.492, 1.328, 18.236], [0.907, 3.556, 14.929], [1.982, 1.585, 19.821], [7.601, 2.81, 19.619], [8.9, 9.535, 19.907], [0.413, 5.546, 21.873], [3.913, 7.02, 23.258], [5.688, 9.548, 13.647], [9.166, 9.678, 22.151], [5.697, 5.368, 18.494], [7.294, 8.22, 19.428], [7.229, 6.695, 18.079], [8.99, 5.574, 18.281], [10.451, 6.576, 13.996], [9.163, 5.868, 23.691], [0.415, 1.763, 23.261], [5.667, 9.681, 22.155], [5.687, 9.416, 20.145], [5.665, 5.872, 23.687], [7.447, 4.19, 18.163], [5.66, 3.761, 19.963], [2.156, 4.199, 20.036], [7.418, 0.295, 21.863], [5.665, 3.059, 23.635], [9.166, 3.055, 23.643], [2.165, 9.684, 22.152], [2.162, 8.311, 23.624], [0.415, 8.272, 21.671], [7.416, 7.017, 23.26], [0.415, 0.298, 21.865], [9.165, 4.427, 22.168], [7.425, 3.018, 21.682], [5.662, 8.313, 23.63], [2.365, 9.465, 19.99], [3.916, 8.272, 21.672], [2.214, 6.956, 19.821], [2.228, 5.584, 18.358], [0.36, 4.635, 18.232], [5.553, 5.59, 16.322], [4.88, 7.824, 16.37], [3.989, 6.868, 17.956], [7.42, 8.267, 21.674], [3.914, 5.545, 21.875], [3.68, 3.614, 15.069], [3.919, 0.298, 21.868], [5.666, 4.433, 22.165], [2.167, 3.058, 23.635], [5.647, 8.997, 17.814], [9.289, 7.039, 19.607], [2.523, 9.896, 13.821], [0.414, 7.019, 23.257], [8.641, 8.774, 17.401], [4.109, 8.212, 19.584], [9.164, 0.612, 23.681], [6.644, 8.402, 15.365], [7.417, 5.544, 21.874], [2.163, 4.431, 22.164], [3.917, 3.02, 21.678], [7.312, 10.395, 12.874], [2.038, 2.831, 17.73], [1.707, 0.617, 15.876], [9.371, 1.705, 19.664], [4.4, 7.759, 14.309], [0.387, 4.326, 13.562], [0.565, 6.794, 15.845], [1.053, 2.273, 16.316], [1.696, 0.177, 19.314], [5.824, 0.866, 16.956], [5.993, 2.591, 16.345], [3.68, 6.344, 12.017], [4.455, 9.518, 12.182], [7.183, 1.148, 18.504], [8.624, 7.399, 12.174], [7.798, 0.179, 16.234], [3.014, 9.721, 12.442], [2.35, 4.413, 14.784], [3.294, 9.027, 16.353], [9.16, 4.195, 20.043], [9.456, 6.04, 16.383], [5.471, 4.1, 15.156]]}, "structure_after_r2SCAN": {"cell_angstrom": [10.5, 10.5, 29.0], "elements": "O O O O O Si Si O Si Si Si Si O O O O O O Si O O O Si O Si Si O Si Si O O O O O O Si O O O O Si O O O O Si Si Si O O O Si Si Si O O O O O O O Si O O O Si O O Si Si O O Hf Hf O Hf Hf O Hf O O O O O Hf O O O O Hf O O Hf Hf Hf Hf Hf O Hf O O Hf Hf O O O O O O O O Hf O O Hf O Hf O O O O O Hf O O Hf O O O O O Hf O O O O Hf O Hf O O O Hf O O O O O O Be Nb Nb Be Nb O O O O O O Be Be O O O Nb", "tags": "1110001010101101001111000100110001011100111010110101001111011100011100002121211222111211111221211111222121112222222222212111111221222111211212221111111111111111111111", "positions_angstrom": [[0.251, 8.655, 12.545], [1.306, 7.442, 10.364], [5.225, -0.147, 15.217], [3.056, 2.138, 5.431], [9.836, 2.84, 7.724], [6.588, 8.017, 8.681], [0.668, 8.762, 11.019], [6.633, 6.939, 7.477], [2.391, 0.238, 9.74], [5.746, 5.693, 6.989], [4.58, 2.183, 11.025], [9.728, 3.36, 6.17], [9.95, 9.312, 10.155], [3.973, 4.052, 18.084], [7.892, 8.933, 8.526], [7.178, 3.576, 14.008], [4.562, 0.267, 6.599], [6.863, 2.815, 7.664], [9.67, 7.706, 13.284], [0.917, 6.891, 17.639], [7.706, 0.32, 10.322], [6.804, 7.173, 10.076], [1.737, 2.535, 6.265], [1.404, 1.349, 7.341], [3.181, 6.99, 6.844], [1.926, 6.305, 9.42], [0.522, 5.616, 8.673], [4.098, 9.515, 7.465], [8.046, 8.799, 15.802], [6.178, 7.219, 12.533], [2.936, 9.624, 8.617], [5.341, 8.984, 8.354], [10.031, 4.957, 6.295], [7.994, 2.332, 11.863], [1.696, 6.51, 6.443], [8.074, 3.763, 12.655], [1.993, 9.79, 11.068], [3.77, 3.368, 11.737], [3.284, 7.019, 8.479], [5.412, 4.876, 8.35], [7.32, 6.602, 11.517], [9.622, 4.017, 12.872], [7.439, 4.996, 11.694], [1.871, 3.975, 7.034], [5.158, 5.02, 13.583], [6.883, 3.196, 6.069], [2.945, 4.767, 11.779], [2.249, 9.332, 15.269], [3.531, 8.483, 6.342], [0.942, 8.381, 15.437], [0.426, 2.668, 5.309], [4.823, 6.47, 13.085], [5.512, 3.273, 8.464], [0.095, 1.511, 8.297], [9.014, 8.509, 14.524], [0.994, 1.142, 9.645], [2.363, 5.003, 10.277], [1.932, 4.579, 13.034], [6.562, 4.777, 5.94], [3.567, 1.195, 10.241], [5.596, 1.363, 11.955], [8.722, 10.01, 9.358], [9.449, 0.382, 8.199], [4.343, 6.039, 6.264], [8.344, 2.953, 5.462], [7.193, 0.946, 11.757], [5.591, 2.841, 9.967], [10.009, 1.542, 16.934], [0.892, 5.282, 7.135], [4.426, 1.811, 6.222], [4.299, 2.592, 7.645], [5.72, 2.302, 5.374], [7.475, 1.432, 23.131], [0.51, 2.71, 19.406], [2.222, 0.289, 23.551], [0.535, 7.902, 19.361], [3.974, 1.439, 23.131], [2.098, 5.37, 15.797], [9.115, -0.048, 18.03], [2.219, 5.543, 23.559], [0.472, 2.692, 21.552], [9.222, 7.982, 23.5], [5.645, 6.486, 19.826], [0.563, 9.768, 18.38], [3.733, 2.46, 19.318], [5.727, 0.289, 23.554], [4.527, 1.016, 18.139], [0.982, 3.248, 14.764], [2.027, 1.271, 19.697], [7.653, 2.515, 19.488], [8.96, 9.225, 19.785], [0.47, 5.218, 21.744], [3.97, 6.693, 23.129], [5.729, 9.291, 13.56], [9.223, 9.35, 22.022], [5.747, 5.055, 18.375], [7.354, 7.906, 19.313], [7.275, 6.385, 17.963], [9.041, 5.274, 18.14], [10.483, 6.438, 13.867], [9.22, 5.541, 23.562], [0.471, 1.435, 23.132], [5.723, 9.354, 22.026], [5.739, 9.088, 20.016], [5.722, 5.545, 23.558], [7.507, 3.877, 18.02], [5.718, 3.452, 19.831], [2.212, 3.898, 19.9], [7.474, -0.033, 21.734], [5.721, 2.731, 23.506], [9.223, 2.727, 23.514], [2.221, 9.356, 22.022], [2.219, 7.984, 23.494], [0.471, 7.944, 21.542], [7.473, 6.69, 23.131], [0.471, -0.029, 21.736], [9.222, 4.1, 22.039], [7.481, 2.69, 21.553], [5.718, 7.985, 23.5], [2.421, 9.155, 19.853], [3.973, 7.945, 21.542], [2.249, 6.639, 19.691], [2.276, 5.276, 18.222], [0.403, 4.319, 18.089], [5.601, 5.309, 16.207], [4.929, 7.542, 16.279], [4.04, 6.557, 17.843], [7.477, 7.939, 21.544], [3.971, 5.217, 21.746], [3.729, 3.364, 14.947], [3.975, -0.029, 21.738], [5.722, 4.105, 22.036], [2.224, 2.73, 23.506], [5.704, 8.735, 17.675], [9.338, 6.727, 19.478], [2.603, 9.553, 13.746], [0.47, 6.692, 23.128], [8.663, 8.475, 17.295], [4.152, 7.899, 19.467], [9.221, 0.284, 23.552], [6.691, 8.091, 15.251], [7.474, 5.217, 21.745], [2.219, 4.103, 22.035], [3.974, 2.692, 21.549], [7.317, 10.271, 12.856], [2.06, 2.533, 17.617], [1.844, 0.35, 15.77], [9.438, 1.417, 19.477], [4.424, 7.509, 14.235], [0.476, 4.015, 13.434], [0.596, 6.525, 15.715], [1.109, 1.974, 16.178], [1.749, -0.132, 19.18], [5.856, 0.554, 16.865], [5.996, 2.283, 16.209], [3.724, 6.2, 11.937], [4.532, 9.374, 12.07], [7.218, 0.853, 18.393], [8.668, 7.3, 12.066], [7.796, -0.11, 16.136], [3.09, 9.535, 12.361], [2.4, 4.157, 14.674], [3.323, 8.718, 16.301], [9.21, 3.893, 19.913], [9.491, 5.75, 16.232], [5.526, 3.83, 15.055]]}, "run_times": ["melt and quench of 2 cells with the learned potential PET-MAD, 64 runs (166 atoms): 3,505 to 8,430 s each on 4 vCPUs (AMD EPYC).", "r²SCAN relaxation, 128 runs (166 atoms): 115 to 928 s each on 16 vCPUs (AMD EPYC, Intel Xeon).", "HSE06 single point, 4 runs (166 atoms): 408 to 660 s each on 16 vCPUs (AMD EPYC, Intel Xeon)."]}